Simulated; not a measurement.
{"material": "amorphous SiO₂/largely crystalline HfO₂ with an oxide layer of Ca, at 3.6×10¹⁴ cations/cm²", "family": "thinner and thicker dipole layers between amorphous silica and largely crystalline hafnia", "design": {"dopant": "Ca", "codopant": null, "share": 50, "cations": 4}, "added_cations_1e14_per_cm2": {"Ca": 3.63}, "method": "Learned potentials made this structure. NEP89 quenched the two films, and PET-MAD relaxed them, and then, with every mass set to 25 u, melted the middle of the stack at 5000 K, held it at 3200 K for 4.5 ps, cooled it to 1400 K in 9 ps and then to 100 K, and relaxed it. r²SCAN at 500 eV (PAW, Γ point, dipole correction) then relaxed it for up to 12 steps, towards 0.12 eV/Å. Atoms tagged 0 stayed where the potentials put them, and those tagged 2 moved as one body. The undoped stacks' and crystalline oxides' values were calculated beforehand in the DFT code, with the same PAW files. A threshold shift is the vacuum step of a blank, which is the same stack with a layer of HfO₂, less this stack's. The blank's layer has as many cations as this one. What HSE06 adds to the blank is taken from a blank with eight. No cell was tested for whether bonds still join the silica to the hafnia.", "check_against_measurements": "At this dose the method failed its check. With La, Al and Y, mean shifts from the blank were 0.165 V off, where predicting no shift gives 0.166, though the three came out in the measured order. From the stack with no layer, which wasn't the check's zero, they were 0.05 V off. The measured values were interpolated or scaled from other doses, and the other elements and quantities are unchecked at this one. No measured shift was compared for Ca.", "limits": "There is no silicon channel, gate metal or fixed charge, and the layer was put at the interface by hand. The potentials have no explicit long-range electrostatics. PET-MAD's energies favour large dipoles more than r²SCAN's do, so it probably exaggerates differences between layers. The slab's free faces can set its gap. The melt's height is fixed by an assumed volume for each oxide, which the added thickness mostly repeats.", "note": "This is one small glass. Its step scatters from glass to glass by 0.6 to 1.2 V, depending on the layer, so only the mean of many is a prediction. A state's shares are as the DFT code divides it among the atoms, and another division would give other shares.", "zero_of_the_shifts": "The blank only adds HfO₂ to HfO₂, which should shift nothing, yet its vacuum step lies 0.21 ± 0.05 V from that of the stack with no layer, for an unknown cause. So the zero of these shifts is unsure by about that much, and those from the blank were mostly more negative than the measured ones.", "threshold_shift_of_all_cells_V": {"mean": -0.455, "standard_error": 0.08, "cells": 128, "mean_from_the_stack_with_no_layer": -0.241}, "r2SCAN": {"vacuum_step_hafnia_less_silica_eV": -0.218, "slab_gap_eV": 4.348, "highest_filled_state_shares": {"O": 0.95, "Si": 0.0, "Hf": 0.04, "Ca": 0.01}, "lowest_empty_state_shares": {"O": 0.69, "Si": 0.2, "Hf": 0.05, "Ca": 0.06}, "threshold_shift_V": -1.211, "largest_force_left_eV_per_angstrom": 0.08, "dopants": {"Ca": {"effective_coordination_number": 4.71, "oxygen_bond_angstrom": 2.324, "share_of_its_oxygens_on_Si": 0.52, "share_of_its_oxygens_on_Hf": 0.76}}, "Si_O_Si_bridges": 42, "oxygens_on_one_Si": 12, "O_O_bonds": 0}, "structure_from_the_learned_potentials": {"cell_angstrom": [10.5, 10.5, 28.0], "elements": "O O O O O Si Si O O O O O O O Si O O Si O O O Si Si Si Si O O Si O O O Si O Si O O O O O O O Si O O O Si O Si O O Si Si O O Si O Si O O Si Si O O O Si O Si O O Si O Si O O O O Hf Hf O Hf Hf O O O O O O O O Hf O O Hf Hf O Hf O Hf Hf O O O Hf O Hf Hf O Hf O Hf O O O O Hf O Hf Hf O Hf O Hf O Hf O O O O O O O O O O O O O O O Hf Hf Hf O O Ca O O O Ca Ca O Ca", "tags": "00010000110000011110000101110100111110010010011010111110110100111001111021121221221111122221212221111121122211212212122211121112221211222121211211111111", "positions_angstrom": [[8.595, 2.858, 5.5], [7.49, 2.323, 7.81], [4.572, 2.184, 8.094], [3.193, 8.909, 13.364], [8.938, 7.068, 8.751], [7.246, 3.088, 6.401], [4.482, 1.883, 6.505], [7.182, 4.684, 6.683], [5.82, 2.602, 15.131], [4.046, 0.475, 10.046], [0.291, 10.341, 8.164], [3.583, 8.041, 6.048], [9.866, 8.601, 6.458], [5.073, 6.066, 6.612], [10.054, 2.414, 6.102], [0.085, 4.844, 11.983], [2.42, 6.518, 12.261], [4.29, 2.002, 9.678], [3.082, 2.72, 10.588], [5.875, 2.416, 5.821], [7.478, 7.368, 6.65], [3.532, 6.531, 6.652], [8.811, 2.454, 8.732], [3.359, 7.857, 12.122], [6.568, 6.095, 7.186], [9.136, 3.608, 9.816], [2.918, 8.652, 10.766], [2.049, 2.209, 15.03], [2.935, 6.519, 8.172], [3.6, 5.11, 10.141], [10.207, 0.818, 5.764], [3.209, 9.513, 6.635], [4.661, 4.288, 12.536], [10.244, 9.016, 12.064], [0.948, 10.013, 12.551], [2.712, 0.97, 14.034], [8.92, 1.12, 9.607], [2.65, 5.409, 5.838], [6.499, 6.269, 8.807], [5.416, 3.0, 10.378], [4.184, 0.282, 6.26], [2.167, 3.931, 6.379], [1.11, 5.84, 9.96], [8.343, 9.506, 8.277], [10.048, 2.59, 7.712], [7.75, 6.676, 9.794], [2.722, 3.659, 14.64], [9.527, 10.202, 9.174], [8.186, 5.561, 10.905], [0.786, 3.398, 5.676], [4.169, 3.89, 11.055], [2.025, 9.992, 13.785], [9.793, 9.519, 10.6], [5.314, 8.808, 9.734], [0.974, 6.171, 11.552], [2.064, 4.099, 8.014], [3.83, 9.432, 9.665], [0.507, 2.439, 14.563], [1.741, 9.798, 6.04], [9.151, 4.268, 11.281], [8.673, 8.107, 7.482], [3.147, 9.31, 8.238], [0.099, 7.477, 11.752], [4.955, 7.503, 11.99], [5.963, 8.67, 11.23], [3.262, 2.797, 5.974], [2.335, 5.307, 9.084], [7.302, 7.782, 10.911], [6.051, 9.928, 12.142], [7.156, 2.879, 16.143], [9.256, 8.939, 13.356], [0.245, 10.005, 6.574], [3.77, 2.691, 22.434], [4.623, 2.66, 18.686], [1.866, 4.544, 17.994], [1.328, 2.69, 22.494], [9.001, 0.85, 18.27], [2.477, 4.439, 22.068], [8.978, 7.939, 20.48], [0.905, 9.352, 17.094], [10.389, 6.189, 20.97], [9.018, 9.694, 22.43], [4.655, 6.215, 18.782], [2.13, 7.611, 17.289], [9.925, 7.946, 16.628], [2.507, 9.941, 18.187], [1.269, 9.519, 15.102], [9.018, 2.694, 22.432], [6.576, 2.692, 22.487], [2.476, 0.939, 22.067], [6.257, 0.942, 20.669], [7.466, 1.778, 17.311], [7.723, 4.441, 22.061], [6.154, 6.244, 16.632], [1.328, 9.688, 22.493], [10.391, 2.691, 20.964], [8.98, 0.948, 20.476], [3.775, 4.43, 18.355], [3.875, 0.88, 17.901], [7.793, 9.621, 18.108], [5.623, 5.841, 14.606], [7.23, 10.376, 15.086], [2.477, 7.938, 22.07], [8.636, 3.483, 12.551], [9.211, 7.422, 14.762], [5.139, 6.192, 20.96], [6.253, 4.442, 20.67], [7.724, 7.94, 22.062], [4.998, 9.755, 18.778], [4.657, 4.15, 14.665], [3.73, 0.942, 20.482], [7.394, 7.71, 15.789], [6.577, 6.192, 22.485], [3.77, 9.694, 22.439], [8.836, 7.812, 18.397], [3.728, 7.945, 20.483], [3.741, 8.133, 18.328], [7.726, 0.942, 22.059], [1.005, 0.94, 20.678], [10.392, 9.689, 20.963], [10.185, 6.288, 18.883], [10.409, 4.429, 18.203], [10.113, 0.456, 16.706], [5.139, 2.691, 20.961], [4.166, 5.019, 16.475], [10.148, 4.601, 16.323], [10.105, 2.556, 18.822], [1.003, 4.442, 20.682], [1.33, 6.189, 22.5], [3.773, 6.192, 22.436], [10.245, 9.582, 18.854], [6.578, 9.692, 22.488], [5.004, 7.965, 16.77], [4.843, 0.238, 16.323], [8.974, 4.447, 20.477], [3.726, 4.445, 20.48], [9.018, 6.191, 22.441], [8.328, 5.763, 14.082], [1.005, 7.936, 20.681], [6.444, 9.505, 16.628], [5.139, 9.692, 20.964], [9.717, 4.264, 14.313], [6.848, 4.333, 16.756], [6.255, 7.942, 20.671], [1.83, 5.811, 15.951], [0.279, 6.174, 14.406], [8.414, 2.886, 15.127], [2.544, 1.826, 16.543], [5.403, 0.51, 14.002], [9.275, 0.767, 14.638], [7.351, 6.635, 18.204], [6.592, 5.845, 12.673]]}, "structure_after_r2SCAN": {"cell_angstrom": [10.5, 10.5, 28.0], "elements": "O O O O O Si Si O O O O O O O Si O O Si O O O Si Si Si Si O O Si O O O Si O Si O O O O O O O Si O O O Si O Si O O Si Si O O Si O Si O O Si Si O O O Si O Si O O Si O Si O O O O Hf Hf O Hf Hf O O O O O O O O Hf O O Hf Hf O Hf O Hf Hf O O O Hf O Hf Hf O Hf O Hf O O O O Hf O Hf Hf O Hf O Hf O Hf O O O O O O O O O O O O O O O Hf Hf Hf O O Ca O O O Ca Ca O Ca", "tags": "00010000110000011110000101110100111110010010011010111110110100111001111021121221221111122221212221111121122211212212122211121112221211222121211211111111", "positions_angstrom": [[8.595, 2.858, 5.5], [7.49, 2.323, 7.81], [4.572, 2.184, 8.094], [3.055, 8.875, 13.366], [8.938, 7.068, 8.751], [7.246, 3.088, 6.401], [4.482, 1.883, 6.505], [7.182, 4.684, 6.683], [5.307, 2.257, 14.866], [4.11, 0.411, 10.036], [0.291, 10.341, 8.164], [3.583, 8.041, 6.048], [9.866, 8.601, 6.458], [5.073, 6.066, 6.612], [10.054, 2.414, 6.102], [0.045, 4.732, 11.806], [2.232, 6.535, 12.244], [4.244, 1.937, 9.649], [2.926, 2.603, 10.426], [5.875, 2.416, 5.821], [7.478, 7.368, 6.65], [3.532, 6.531, 6.652], [8.811, 2.454, 8.732], [3.238, 7.823, 12.112], [6.568, 6.095, 7.186], [9.039, 3.663, 9.74], [2.847, 8.651, 10.762], [1.572, 2.048, 14.972], [2.935, 6.519, 8.172], [3.511, 5.049, 10.19], [10.207, 0.818, 5.764], [3.209, 9.513, 6.635], [4.257, 4.058, 12.576], [9.992, 8.845, 12.031], [0.735, 9.76, 12.527], [2.285, 0.83, 14.007], [8.961, 1.134, 9.619], [2.65, 5.409, 5.838], [6.499, 6.269, 8.807], [5.274, 2.955, 10.444], [4.184, 0.282, 6.26], [2.167, 3.931, 6.379], [1.084, 5.901, 9.872], [8.343, 9.506, 8.277], [10.048, 2.59, 7.712], [7.739, 6.678, 9.802], [2.27, 3.471, 14.577], [9.527, 10.202, 9.174], [8.09, 5.547, 10.917], [0.786, 3.398, 5.676], [3.935, 3.745, 11.059], [1.741, 9.804, 13.798], [9.671, 9.447, 10.572], [5.237, 8.662, 9.708], [0.841, 6.118, 11.465], [2.064, 4.099, 8.014], [3.805, 9.381, 9.67], [0.024, 2.255, 14.51], [1.741, 9.798, 6.04], [9.066, 4.252, 11.229], [8.673, 8.107, 7.482], [3.147, 9.31, 8.238], [-0.173, 7.316, 11.677], [4.829, 7.417, 11.972], [5.87, 8.568, 11.215], [3.262, 2.797, 5.974], [2.335, 5.307, 9.084], [7.259, 7.784, 10.896], [5.88, 9.852, 12.086], [6.547, 2.57, 15.947], [8.946, 8.771, 13.279], [0.245, 10.005, 6.574], [3.144, 2.446, 22.29], [4.07, 2.435, 18.564], [1.336, 4.303, 17.891], [0.703, 2.446, 22.351], [8.453, 0.596, 18.121], [1.852, 4.195, 21.925], [8.352, 7.695, 20.336], [0.373, 9.108, 17.004], [9.764, 5.944, 20.826], [8.393, 9.45, 22.287], [4.109, 5.994, 18.668], [1.569, 7.364, 17.226], [9.42, 7.693, 16.507], [1.951, 9.702, 18.085], [0.995, 9.249, 15.075], [8.392, 2.45, 22.289], [5.951, 2.447, 22.344], [1.851, 0.695, 21.924], [5.632, 0.698, 20.526], [6.897, 1.535, 17.156], [7.098, 4.197, 21.918], [5.61, 6.076, 16.477], [0.702, 9.444, 22.35], [9.765, 2.447, 20.821], [8.355, 0.703, 20.333], [3.243, 4.212, 18.227], [3.302, 0.659, 17.816], [7.227, 9.373, 18.008], [5.124, 5.677, 14.469], [6.708, 10.154, 14.992], [1.851, 7.694, 21.927], [8.475, 3.417, 12.432], [8.713, 7.216, 14.671], [4.513, 5.948, 20.816], [5.628, 4.198, 20.527], [7.099, 7.696, 21.919], [4.435, 9.521, 18.644], [4.224, 3.953, 14.703], [3.104, 0.698, 20.339], [6.898, 7.532, 15.735], [5.952, 5.948, 22.342], [3.145, 9.45, 22.296], [8.245, 7.542, 18.238], [3.103, 7.701, 20.34], [3.185, 7.896, 18.216], [7.101, 0.698, 21.916], [0.38, 0.696, 20.535], [9.767, 9.445, 20.82], [9.62, 6.064, 18.752], [9.893, 4.189, 18.161], [9.553, 0.18, 16.536], [4.514, 2.447, 20.818], [3.561, 4.94, 16.369], [9.579, 4.401, 16.301], [9.526, 2.298, 18.677], [0.378, 4.198, 20.539], [0.704, 5.945, 22.357], [3.147, 5.948, 22.293], [9.67, 9.353, 18.711], [5.952, 9.448, 22.344], [4.466, 7.753, 16.647], [4.278, 0.044, 16.228], [8.349, 4.203, 20.334], [3.1, 4.201, 20.337], [8.393, 5.946, 22.298], [7.81, 5.537, 14.101], [0.38, 7.691, 20.538], [5.878, 9.326, 16.534], [4.513, 9.448, 20.821], [9.24, 4.044, 14.328], [5.971, 4.005, 16.448], [5.629, 7.698, 20.528], [1.307, 5.602, 15.89], [-0.241, 5.952, 14.324], [7.86, 2.684, 15.003], [1.992, 1.655, 16.5], [4.884, 0.256, 13.87], [8.718, 0.558, 14.495], [6.853, 6.242, 18.038], [6.217, 5.507, 12.594]]}, "run_times": ["melt and quench of 2 cells with the learned potential PET-MAD, 64 runs (152 atoms): 1,801 to 5,402 s each on 4 vCPUs (AMD EPYC, Intel Xeon).", "r²SCAN relaxation, 128 runs (152 atoms): 85 to 883 s each on 16 vCPUs (AMD EPYC, Intel Xeon).", "HSE06 single point, 4 runs (152 atoms): 352 to 643 s each on 16 vCPUs (AMD EPYC, Intel Xeon)."]}